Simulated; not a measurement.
{"formula": "Mn4Co3", "space_group": "R-3", "property": "surface energy and work function", "of": {"face": "(1 1 -2 0)", "terminations": ["MnCo, with Co at 0.73 Å beneath it as cut", "MnCo, with 2 Mn at 0.77 Å beneath it as cut"]}, "method": {"name": "r²SCAN on a slab", "program": "dft", "known_error": "In our r²SCAN tests on four faces of Fe and Ni, work functions were 0.25 to 1.0 eV too low, and Fe's mean surface energy matched measurement; other magnets' are untested."}, "notes": ["The slab was started in the crystal's magnetic order, and no other was tried at the face.", "The surface stress is rough: in our test on one face of a metal, it went from 0.8 to 1.9 N/m with the mesh and the thickness.", "The moments are sizes, for each element's outermost atoms, however deep those lie. Each is within a sphere whose radius is about 0.4 of its atom's shortest bond, so a change in that bond at the face changes the value by that alone.", "The slab's two sides differ, so its energy and stress are their means, and any pair of numbers is in the order of the terminations.", "The slab is bare and stoichiometric. A learned potential (PET-OMat) chose its cut and starting positions, from which r²SCAN relaxed it, with its middle held. A reconstruction may have been missed, and no other thickness was tried.", "The remaining notes are on the crystal's structure and ground state.", "r²SCAN puts the magnetic metals Cr, Fe and Co too low in energy beside many of their compounds, so one that has been made can seem unstable, most of all where that element is among its competing phases.", "r²SCAN can give a metal moments that are too large, or that the real one lacks, and can choose the wrong order.", "r²SCAN's large moments on Mn made several metals' volumes over 5% too large in our tests."], "structure": {"cell": {"a": 10.756, "c": 4.986}, "sites": [["Mn", "3a", 0, 0, 0], ["Mn", "3b", 0, 0, 0.5], ["Mn", "18f", 0.0493, 0.2446, 0.1713], ["Co", "18f", 0.0484, 0.2365, 0.6704]], "relaxed_in": "r²SCAN", "starting_structure": "a calculated one from the Alexandria database", "slab": {"atoms": 28, "thickness_A": 10.8, "surface_cell": {"a": 4.99, "b": 6.43, "gamma": 75.0}}}, "values": {"mean_surface_energy_J_per_m2": 2.49, "work_function_eV": [4.19, 4.21], "mean_tensile_surface_stress_averaged_over_directions_N_per_m": 0.0, "outer_atoms_move_out_from_slab_middle_A": [{"Co": -0.06, "Mn": -0.04}, {"Co": -0.05, "Mn": -0.05}], "moment_within_spheres_of_topmost_atoms_μB": [{"Co": 1.81, "Mn": 3.72}, {"Co": 1.79, "Mn": 3.76}], "their_moment_within_spheres_in_the_crystal_μB": [{"Co": 1.38, "Mn": 3.17}, {"Co": 1.38, "Mn": 3.17}]}, "ground_state": {"method": "r²SCAN", "program": "dft", "energy_above_hull_meV_per_atom": 49, "magnetic_order": "ferrimagnetic"}, "notes_on_the_results": {"notes": ["The cut breaks 38.8 Mn–Co (2.45 to 2.85 Å), 25.8 Mn–Mn (2.56 to 2.95 Å) and 12.9 Co–Co (2.88 to 2.91 Å) bonds per nm², for the two new faces together.", "Another cut of this face gives 2.51 J/m²."]}, "run_times": {"this_property": ["The learned potential PET-OMat, first guess at the structure, which DFT may not use (14 atoms): 9 s on 4 vCPUs (AMD EPYC).", "The learned potential PET-OMat, screening and relaxations of candidate slabs, 3 runs (at most 96 atoms): from 60 s (1 face) to 3.1 min (13 faces) on 16 vCPUs, summing to 5.9 min.", "r²SCAN relaxation in a fixed cell (70 atoms, 24 k-points, spin-polarised, cell with vacuum, 8 steps): 26 s on one H100 GPU.", "r²SCAN single point (70 atoms, 40 k-points, spin-polarised, cell with vacuum): 13 s on one H100 GPU.", "r²SCAN single point, 2 runs (14 atoms, spin-polarised): 6.0 min (1,280 k-points) and 7.0 min (1,287 k-points) on 4 vCPUs (Intel Xeon 6975P-C).", "r²SCAN single point, 2 runs (28 atoms, spin-polarised): 4.8 min (675 k-points) and 5.4 min (715 k-points) on 16 vCPUs.", "r²SCAN relaxation in a fixed cell, 4 runs (spin-polarised, cell with vacuum): from 2.9 min (28 atoms, 48 k-points, 6 steps) to 11 min (42 atoms, 36 k-points, 6 steps) on 16 vCPUs, summing to 30 min.", "r²SCAN single point, 4 runs (spin-polarised, cell with vacuum): from 5.2 min (28 atoms, 99 k-points) to 12 min (84 atoms, 45 k-points) on 16 vCPUs (Intel Xeon), summing to 28 min.", "r²SCAN single point (14 atoms, 1,215 k-points, spin-polarised): 6 s on one H100 GPU.", "Together these used 20 vCPU-hours and 45 s of an H100.", "These runs were for 5 cuts of its faces together."]}}